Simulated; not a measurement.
{"formula": "Rb2LiGaF6", "space_group": "R-3m", "property": "infrared spectrum", "method": {"name": "r²SCAN, from the harmonic vibrations at Γ and the Born charges", "program": "dft", "known_error": "In our tests of r²SCAN on 200 measured infrared and Raman lines of 41 crystals, half of the frequencies were within 1.6% and nine in ten within 7%, soft ones worst, but no intensity was compared with a measurement."}, "notes": ["By symmetry, the optical modes are 7A1g + 9Eg, seen in Raman spectra alone; 8A2u + 10Eu, seen in infrared spectra alone; and 2A1u + 2A2g, seen in neither.", "Only a few kinds of bond are examined in naming a mode's motion, so it may also stretch others.", "The lines are at their harmonic, transverse frequencies. Stability away from Γ wasn't calculated. Intensities are areas, averaged over directions and for a mole of the formula as it's written. A relative one has the largest as 100, and is null where symmetry forbids the line. Brackets give the direction of the field that is absorbed. Only the main shares of the kinetic energy are given.", "The remaining notes are on the crystal's structure and ground state.", "The gap of a halide in r²SCAN is typically 25 to 35% too narrow, by our tests."], "structure": {"cell": {"a": 5.839, "c": 28.397}, "sites": [["Rb", "6c", 0, 0, 0.1275], ["Rb", "6c", 0, 0, 0.2833], ["Li", "6c", 0, 0, 0.4039], ["Ga", "3a", 0, 0, 0], ["Ga", "3b", 0, 0, 0.5], ["F", "18h", 0.1481, 0.8519, 0.4593], ["F", "18h", 0.1559, 0.8441, 0.0381]], "relaxed_in": "r²SCAN", "starting_structure": "a measured one from the Crystallography Open Database"}, "values": {"infrared_active_lines": 18, "strongest_line_cm-1": 243, "its_intensity_km_per_mol": 459, "total_intensity_km_per_mol": 2139, "highest_polar_longitudinal_frequency_cm-1": 554, "lines": [{"frequency_cm-1": 59, "symmetry": "Eu (⊥ c)", "relative_intensity": 0, "raman_active": false, "kinetic_energy": "Rb 40%, F 33%, Ga 25%", "motion": "shifts GaF₆ groups"}, {"frequency_cm-1": 78, "symmetry": "Eg", "relative_intensity": null, "raman_active": true, "kinetic_energy": "Rb 70%, F 28%"}, {"frequency_cm-1": 86, "symmetry": "A1g", "relative_intensity": null, "raman_active": true, "kinetic_energy": "Rb 99%"}, {"frequency_cm-1": 92, "symmetry": "A2u (∥ c)", "relative_intensity": 0, "raman_active": false, "kinetic_energy": "Rb 98%"}, {"frequency_cm-1": 94, "symmetry": "Eg", "relative_intensity": null, "raman_active": true, "kinetic_energy": "F 68%, Rb 30%", "motion": "turns GaF₆ groups"}, {"frequency_cm-1": 97, "symmetry": "A1g", "relative_intensity": null, "raman_active": true, "kinetic_energy": "Rb 99%"}, {"frequency_cm-1": 106, "symmetry": "A2u (∥ c)", "relative_intensity": 14, "raman_active": false, "kinetic_energy": "Rb 53%, F 28%, Ga 17%"}, {"frequency_cm-1": 106, "symmetry": "Eg", "relative_intensity": null, "raman_active": true, "kinetic_energy": "Rb 72%, F 28%"}, {"frequency_cm-1": 117, "symmetry": "Eu (⊥ c)", "relative_intensity": 0, "raman_active": false, "kinetic_energy": "Rb 60%, F 24%, Ga 15%"}, {"frequency_cm-1": 119, "symmetry": "A2g", "relative_intensity": null, "raman_active": false, "kinetic_energy": "F 100%", "motion": "turns GaF₆ groups"}, {"frequency_cm-1": 121, "symmetry": "Eg", "relative_intensity": null, "raman_active": true, "kinetic_energy": "F 75%, Rb 25%", "motion": "turns GaF₆ groups"}, {"frequency_cm-1": 123, "symmetry": "Eu (⊥ c)", "relative_intensity": 46, "raman_active": false, "kinetic_energy": "Rb 50%, F 32%, Ga 17%"}, {"frequency_cm-1": 140, "symmetry": "A2g", "relative_intensity": null, "raman_active": false, "kinetic_energy": "F 100%", "motion": "turns GaF₆ groups"}, {"frequency_cm-1": 146, "symmetry": "A2u (∥ c)", "relative_intensity": 0, "raman_active": false, "kinetic_energy": "Ga 52%, F 47%", "motion": "shifts GaF₆ groups"}, {"frequency_cm-1": 180, "symmetry": "A1u", "relative_intensity": null, "raman_active": false, "kinetic_energy": "F 100%", "motion": "bends GaF₆ groups"}, {"frequency_cm-1": 189, "symmetry": "Eu (⊥ c)", "relative_intensity": 3, "raman_active": false, "kinetic_energy": "F 91%", "motion": "bends GaF₆ groups"}, {"frequency_cm-1": 202, "symmetry": "Eu (⊥ c)", "relative_intensity": 4, "raman_active": false, "kinetic_energy": "F 93%", "motion": "bends GaF₆ groups"}, {"frequency_cm-1": 208, "symmetry": "A1u", "relative_intensity": null, "raman_active": false, "kinetic_energy": "F 100%", "motion": "bends GaF₆ groups"}, {"frequency_cm-1": 243, "symmetry": "A2u (∥ c)", "relative_intensity": 100, "raman_active": false, "kinetic_energy": "F 45%, Li 33%, Ga 22%", "motion": "bends GaF₆ groups"}, {"frequency_cm-1": 247, "symmetry": "Eg", "relative_intensity": null, "raman_active": true, "kinetic_energy": "Li 50%, F 48%"}, {"frequency_cm-1": 253, "symmetry": "Eu (⊥ c)", "relative_intensity": 16, "raman_active": false, "kinetic_energy": "F 45%, Li 34%, Ga 20%", "motion": "bends GaF₆ groups"}, {"frequency_cm-1": 265, "symmetry": "A1g", "relative_intensity": null, "raman_active": true, "kinetic_energy": "F 90%", "motion": "bends GaF₆ groups"}, {"frequency_cm-1": 279, "symmetry": "Eg", "relative_intensity": null, "raman_active": true, "kinetic_energy": "F 100%", "motion": "bends GaF₆ groups"}, {"frequency_cm-1": 280, "symmetry": "Eu (⊥ c)", "relative_intensity": 79, "raman_active": false, "kinetic_energy": "F 61%, Ga 39%", "motion": "bends GaF₆ groups"}, {"frequency_cm-1": 298, "symmetry": "Eg", "relative_intensity": null, "raman_active": true, "kinetic_energy": "F 66%, Li 34%"}, {"frequency_cm-1": 300, "symmetry": "A1g", "relative_intensity": null, "raman_active": true, "kinetic_energy": "F 99%", "motion": "bends GaF₆ groups"}, {"frequency_cm-1": 300, "symmetry": "A2u (∥ c)", "relative_intensity": 0, "raman_active": false, "kinetic_energy": "F 69%, Ga 22%", "motion": "bends GaF₆ groups"}, {"frequency_cm-1": 317, "symmetry": "Eu (⊥ c)", "relative_intensity": 50, "raman_active": false, "kinetic_energy": "Li 49%, F 39%"}, {"frequency_cm-1": 354, "symmetry": "Eg", "relative_intensity": null, "raman_active": true, "kinetic_energy": "F 95%", "motion": "stretches Ga–F antisymmetrically"}, {"frequency_cm-1": 380, "symmetry": "A1g", "relative_intensity": null, "raman_active": true, "kinetic_energy": "Li 83%, F 16%"}, {"frequency_cm-1": 386, "symmetry": "A2u (∥ c)", "relative_intensity": 9, "raman_active": false, "kinetic_energy": "Li 53%, F 35%"}, {"frequency_cm-1": 394, "symmetry": "Eg", "relative_intensity": null, "raman_active": true, "kinetic_energy": "F 93%", "motion": "stretches Ga–F antisymmetrically"}, {"frequency_cm-1": 451, "symmetry": "Eu (⊥ c)", "relative_intensity": 62, "raman_active": false, "kinetic_energy": "F 77%, Ga 23%", "motion": "stretches Ga–F antisymmetrically"}, {"frequency_cm-1": 476, "symmetry": "A2u (∥ c)", "relative_intensity": 31, "raman_active": false, "kinetic_energy": "F 77%, Ga 22%", "motion": "stretches Ga–F antisymmetrically"}, {"frequency_cm-1": 483, "symmetry": "Eu (⊥ c)", "relative_intensity": 45, "raman_active": false, "kinetic_energy": "F 73%, Ga 25%", "motion": "stretches Ga–F antisymmetrically"}, {"frequency_cm-1": 521, "symmetry": "A1g", "relative_intensity": null, "raman_active": true, "kinetic_energy": "F 98%", "motion": "stretches Ga–F symmetrically"}, {"frequency_cm-1": 541, "symmetry": "A1g", "relative_intensity": null, "raman_active": true, "kinetic_energy": "F 96%", "motion": "stretches Ga–F symmetrically"}, {"frequency_cm-1": 543, "symmetry": "A2u (∥ c)", "relative_intensity": 5, "raman_active": false, "kinetic_energy": "F 67%, Ga 31%", "motion": "stretches Ga–F antisymmetrically"}]}, "ground_state": {"method": "r²SCAN", "program": "dft", "energy_above_hull_meV_per_atom": 0, "magnetic_order": "none"}, "notes_on_the_results": {"notes": ["The Born charges, as means over directions and each element's atoms, are 1.25 for Rb, 1.14 for Li, 2.89 for Ga and −1.09 for F. A line's dipole needn't follow from the mean Born charges, since their principal values run from −1.43 to −0.91 for F."]}, "run_times": {"this_property": ["r²SCAN DFPT Γ-point phonons, permittivity and Born charges with their ground state (20 atoms, 32 k-points, further k-points of its own for the field's response): 30 s on 16 vCPUs (AMD EPYC)."]}}